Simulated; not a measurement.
{"material": "MoNi₄ on Ge(001)", "family": "metallic compounds on silicon and germanium", "design": {"semiconductor": "Ge", "face": "(001)", "contact": "MoNi4"}, "name": "MoNi₄ on Ge(001)", "semiconductor": "Ge", "semiconductor_face": "(001)", "contact": "MoNi4", "contact_structure": "relaxed from COD 1523776", "contact_space_group": "I4/m", "spin": "none, so any magnetic order is left out", "terminating_element": null, "segregated_element": null, "method": "Periodic cells of alternating semiconductor and contact, each with two interfaces and its own orientation of the contact, which takes the strain. The learned potential PET-MAD chose each cell's endings and arrangement. Our DFT code then relaxed all but the semiconductor's middle in r²SCAN (PAW, 480 eV). A barrier joins r²SCAN's Fermi level to the bulk's HSE06 band edges through the electrostatic potential in that middle, with spin–orbit coupling in the valence edge. It and the interface energy are means of the cell's two interfaces. The interface energy is against the bulk semiconductor and the strained contact, whose strain energy is the learned potential's, at the chemical potentials given, which are in the middle of any range that is left free, and against the pure element for any added atoms. That with no reservoir has each cell at the potentials that favour it least, of those that the two crystals allow. A relaxation has settled once its forces are under 0.12 eV/Å and the next step promises under 0.03 eV, or once they are under 0.35 eV/Å and two steps have gained under 0.03 eV.", "check_against_measurements": {"summary": "This method failed its comparison with measurements on such contacts. Against published barriers of 12 compound contacts on Si and Ge, half of them sputtered nitrides and most with one reading, it was 0.30 eV off (root mean square). The difference between two contacts was 0.36 eV off, which is worse than the 0.26 eV of predicting none, and had the right sign in only 7 of 18 pairs that differ by 0.2 eV or more. Three of the nitrides, including the worst miss, had an amorphous layer at the interface, which the calculation lacks, but it fails without them too. SiGe and interface energies are unchecked. So these values are this method's, and aren't known to be a real contact's.", "properties": {}}, "known_limit": "In the comparison with measurements, six of the seven contacts on Ge whose electron barriers were calculated under 0.35 eV measure 0.49 to 0.60 eV. So a low calculated electron barrier on Ge, or a high one for holes, is probably not a real contact's.", "notes": ["every interface is clean and at 0 K; the search lets the outer 3 to 4 Å of each crystal mix, which for a reactive metal can take up most or all of the contact, as that may be only 11 Å thick", "the search is short and can miss the lowest arrangement, and the barriers have no image lowering or band bending", "the k-mesh is shifted to leave out the zone's centre, so states at a band's very edge aren't sampled; a negative barrier means that the Fermi level lies in the band, and its size is rough", "VASP supplied the band edges' small steps from the k-mesh to the true extrema, and the spin–orbit shift"], "caution": "Some of these results are doubtful; see the notes after them.", "electron_barrier_eV": 0.61, "hole_barrier_eV": 0.04, "hse06_band_gap_eV": 0.65, "interface_energy_J_per_m2": 0.51, "interface_energy_with_no_reservoir_J_per_m2": 0.55, "values_are": "means over the cells", "cells_without_a_result": 0, "barrier_standard_error_eV": 0.07, "barrier_standard_error_is": "from the 0.14 eV by which such a contact's cells usually scatter", "chemical_potentials_against_the_elements_eV": {"Ge": 0.0, "Mo": -0.09, "Ni": -0.02}, "cells": [{"contact_face": "(110)", "contact_strains_percent": [0.1, -2.3], "area_angstrom2": 96.6, "formula": "Ge98Mo21Ni114", "electron_barrier_eV": 0.52, "hole_barrier_eV": 0.13, "interface_energy_J_per_m2": 0.41, "rough_electron_barriers_at_the_semiconductors_upper_and_lower_faces_from_the_field_in_its_middle_eV": [0.44, 0.6], "depth_of_the_deepest_atom_whose_bonding_differs_from_the_bulks_angstrom": 4.5, "k_mesh": [4, 2, 1], "largest_force_eV_per_angstrom": 0.051, "relaxation_settled": true, "thickest_mixed_layer_angstrom": 2.2, "contact_atoms": 135, "contact_atoms_over_3.6_angstrom_from_the_semiconductors": 76, "structure_from_the_learned_potential": {"lattice_angstrom": [[-8.027, 0.0, 0.0], [-4.013, -12.04, 0.0], [-4.442, -5.903, 37.74]], "species": ["Mo", "Mo", "Mo", "Mo", "Mo", "Mo", "Mo", "Ni", "Ni", "Ni", "Ni", "Ni", "Ni", "Ni", "Ni", "Ni", "Ni", "Ni", "Ni", "Ni", "Ni", "Ni", "Ni", "Ni", "Ni", "Ni", "Ni", "Ni", "Ge", "Ni", "Ni", "Ni", "Ni", "Ni", "Ni", "Ge", "Ge", "Ge", "Ge", "Ge", "Ge", "Ge", "Ni", "Ge", "Ni", "Ge", "Ge", "Ge", "Ge", "Ge", "Ge", "Ge", "Ge", "Ge", "Ge", "Ge", "Ge", "Ge", "Ge", "Ge", "Ge", "Ge", "Ge", "Ge", "Ge", "Ge", "Ge", "Ge", "Ge", "Ge", "Ge", "Ge", "Ge", "Ge", "Ge", "Ge", "Ge", "Ge", "Ge", "Ge", "Ge", "Ge", "Ge", "Ge", "Ge", "Ge", "Ge", "Ge", "Ge", "Ge", "Ge", "Ge", "Ge", "Ge", "Ge", "Ge", "Ge", "Ge", "Ge", "Ge", "Ge", "Ge", "Ge", "Ge", "Ge", "Ge", "Ge", "Ge", "Ge", "Ge", "Ge", "Ge", "Ge", "Ge", "Ge", "Ge", "Ge", "Ge", "Ge", "Ge", "Ge", "Ge", "Ge", "Ge", "Ge", "Ge", "Ge", "Ni", "Ge", "Ge", "Ge", "Ge", "Ge", "Ge", "Ge", "Ni", "Ni", "Ni", "Ni", "Ni", "Ni", "Ni", "Ni", "Ni", "Ni", "Ni", "Ni", "Ni", "Ni", "Ni", "Ni", "Ni", "Ni", "Ni", "Ni", "Ni", "Ni", "Ni", "Ni", "Ni", "Ni", "Ni", "Ni", "Mo", "Mo", "Mo", "Mo", "Mo", "Mo", "Mo", "Ni", "Ni", "Ni", "Ni", "Ni", "Ni", "Ni", "Ni", "Ni", "Ni", "Ni", "Ni", "Ni", "Ni", "Ni", "Ni", "Ni", "Ni", "Ni", "Ni", "Ni", "Ni", "Ni", "Ni", "Ni", "Ni", "Ni", "Ni", "Mo", "Mo", "Mo", "Mo", "Mo", "Mo", "Mo", "Ni", "Ni", "Ni", "Ni", "Ni", "Ni", "Ni", "Ni", "Ni", "Ni", "Ni", "Ni", "Ni", "Ni", "Ni", "Ni", "Ni", "Ni", "Ni", "Ni", "Ni", "Ni", "Ni", "Ni", "Ni", "Ni", "Ni", "Ni"], "cartesian_positions_angstrom": [[-7.852, -8.141, -15.411], [-3.856, -9.872, -15.4], [-3.84, -2.989, -15.381], [-3.84, -6.43, -15.399], [-7.848, -4.709, -15.391], [-7.865, -1.272, -15.371], [-7.841, -11.588, -15.344], [-10.263, -11.59, -14.602], [-2.223, -4.716, -14.574], [-10.257, -8.156, -14.578], [-6.232, -6.426, -14.573], [-6.236, -2.978, -14.538], [-6.256, -9.87, -14.528], [-2.236, -1.262, -14.511], [-4.667, -8.147, -13.806], [-8.67, -6.439, -13.798], [-4.655, -4.71, -13.781], [-8.662, -3.01, -13.778], [-4.679, -11.581, -13.75], [-8.66, -9.831, -13.751], [-4.639, -1.289, -13.713], [-3.0, -6.441, -12.993], [-7.04, -8.095, -12.977], [-2.983, -3.04, -12.956], [-6.989, -4.728, -12.965], [-11.044, -9.876, -12.97], [-7.022, -1.25, -12.906], [-7.08, -11.575, -12.798], [-9.507, -11.568, -12.275], [-5.498, -9.777, -12.086], [-1.398, -1.325, -12.073], [-9.448, -4.786, -12.081], [-5.401, -6.472, -12.061], [-5.416, -2.987, -12.02], [-9.472, -8.077, -11.998], [-3.803, -8.198, -11.557], [-7.86, -3.042, -11.539], [-3.871, -4.768, -11.525], [-7.81, -6.394, -11.494], [-4.077, -11.512, -11.427], [-7.861, -9.629, -11.417], [-3.716, -1.457, -11.381], [-10.254, -10.066, -10.456], [-2.003, -5.906, -10.016], [-8.072, -11.533, -10.081], [-6.061, -2.143, -9.91], [-1.723, -1.965, -9.826], [-5.939, -6.133, -9.817], [-5.943, -10.059, -9.797], [-10.168, -11.859, -8.863], [-10.108, -8.23, -8.871], [-1.931, -4.001, -8.454], [-5.97, -4.084, -8.435], [-2.032, -0.018, -8.392], [-6.026, -8.074, -8.366], [-8.183, -12.016, -7.189], [-8.163, -8.048, -7.188], [-3.927, -8.023, -7.14], [-11.976, -11.982, -7.108], [-3.955, -4.013, -7.054], [-7.976, -4.024, -7.026], [-8.043, -6.069, -5.684], [-8.005, -1.97, -5.679], [-3.993, -6.04, -5.676], [-4.03, -1.972, -5.697], [-8.055, -10.028, -5.714], [-3.99, -9.996, -5.674], [-6.02, -10.033, -4.257], [-6.02, -6.02, -4.257], [-10.033, -10.033, -4.257], [-2.007, -6.02, -4.257], [-2.007, -2.007, -4.257], [-6.02, -2.007, -4.257], [-6.02, -8.027, -2.838], [-6.02, -4.013, -2.838], [-10.033, -8.027, -2.838], [-2.007, -4.013, -2.838], [-2.007, 0.0, -2.838], [-6.02, 0.0, -2.838], [-4.013, -12.04, -1.419], [-4.013, -8.027, -1.419], [-8.027, -12.04, -1.419], [-8.027, -8.027, -1.419], [-8.027, -4.013, -1.419], [-4.013, -4.013, -1.419], [-4.013, -10.033, 0.0], [-4.013, -6.02, 0.0], [-8.027, -10.033, 0.0], [-8.027, -6.02, 0.0], [-8.027, -2.007, 0.0], [-4.013, -2.007, 0.0], [-6.02, -2.007, 1.419], [-10.033, -10.033, 1.419], [-2.007, -2.007, 1.419], [-6.02, -10.033, 1.419], [-6.02, -6.02, 1.419], [-2.007, -6.02, 1.419], [-6.02, 0.0, 2.838], [-10.033, -8.027, 2.838], [-2.007, 0.0, 2.838], [-6.02, -8.027, 2.838], [-6.02, -4.013, 2.838], [-2.007, -4.013, 2.838], [-4.013, -4.013, 4.257], [-8.027, -12.04, 4.257], [-8.027, -4.013, 4.257], [-4.013, -12.04, 4.257], [-4.013, -8.027, 4.257], [-8.027, -8.027, 4.257], [-3.916, -2.008, 5.634], [-8.051, -10.037, 5.719], [-8.061, -2.008, 5.658], [-4.012, -10.03, 5.723], [-4.04, -6.017, 5.72], [-8.026, -6.025, 5.723], [-5.972, -2.013, 6.883], [-2.024, -5.928, 7.136], [-6.037, -10.136, 7.135], [-1.986, -2.014, 7.16], [-6.036, -6.151, 7.208], [-10.046, -9.909, 7.209], [-2.059, -0.069, 8.627], [-2.06, -3.958, 8.629], [-6.077, -8.236, 8.652], [-10.091, -7.828, 8.655], [-10.008, -11.726, 8.886], [-5.997, -4.334, 8.885], [-5.906, -2.01, 9.038], [-4.204, -8.873, 10.336], [-8.218, -7.183, 10.337], [-0.178, -0.289, 10.342], [-8.205, -3.727, 10.344], [-4.063, -2.009, 10.394], [-8.203, -10.613, 10.399], [-4.19, -5.443, 10.399], [-6.646, -8.853, 10.878], [-2.633, -7.203, 10.88], [-2.597, -0.251, 10.904], [-2.597, -3.766, 10.906], [-6.656, -5.443, 10.949], [-10.67, -10.613, 10.949], [-6.74, -2.009, 11.183], [-5.066, -10.587, 11.798], [-9.078, -5.471, 11.798], [-5.083, -0.317, 11.84], [-9.087, -8.886, 11.812], [-5.074, -7.172, 11.812], [-5.083, -3.702, 11.84], [-1.08, -2.008, 11.819], [-7.436, -7.172, 12.63], [-3.423, -8.887, 12.631], [-7.431, -10.603, 12.632], [-3.417, -5.456, 12.632], [-3.417, -2.009, 12.652], [-7.458, -0.253, 12.671], [-7.458, -3.766, 12.672], [-5.86, -8.886, 13.407], [-1.849, -0.278, 13.412], [-9.873, -7.173, 13.408], [-1.849, -3.742, 13.412], [-9.867, -10.604, 13.42], [-5.854, -5.457, 13.419], [-5.862, -2.01, 13.469], [-4.245, -0.283, 14.248], [-4.245, -3.737, 14.247], [-8.26, -8.888, 14.24], [-4.247, -7.173, 14.239], [-8.268, -2.011, 14.245], [-4.253, -10.595, 14.251], [-8.266, -5.466, 14.251], [-2.63, -2.01, 15.066], [-6.651, -0.282, 15.071], [-6.646, -10.603, 15.065], [-2.632, -5.457, 15.065], [-6.65, -3.738, 15.07], [-10.658, -8.888, 15.062], [-6.645, -7.172, 15.062], [-5.057, -2.011, 15.884], [-1.05, -0.287, 15.877], [-9.074, -10.606, 15.88], [-5.06, -5.455, 15.878], [-9.076, -3.735, 15.878], [-5.062, -8.884, 15.882], [-9.076, -7.176, 15.883], [-3.442, -3.735, 16.668], [-7.459, -2.012, 16.665], [-3.442, -0.288, 16.669], [-3.442, -7.172, 16.668], [-7.456, -5.456, 16.67], [-11.47, -10.605, 16.67], [-7.457, -8.888, 16.67], [-5.871, -3.734, 17.478], [-1.857, -2.013, 17.48], [-5.871, -0.289, 17.481], [-5.871, -7.172, 17.483], [-9.882, -5.454, 17.484], [-5.87, -10.606, 17.482], [-9.884, -8.889, 17.484], [-4.26, -5.455, 18.298], [-8.272, -3.737, 18.302], [-4.259, -2.013, 18.3], [-4.259, -8.888, 18.305], [-8.272, -7.171, 18.308], [-0.247, -0.29, 18.297], [-8.273, -10.608, 18.301], [-2.647, -3.738, 19.123], [-6.663, -2.015, 19.118], [-2.647, -0.289, 19.12], [-2.646, -7.17, 19.128], [-6.661, -5.456, 19.125], [-10.674, -10.606, 19.123], [-6.662, -8.886, 19.127], [-5.078, -3.738, 19.927], [-1.061, -2.016, 19.928], [-5.075, -0.29, 19.929], [-5.075, -7.171, 19.942], [-9.084, -5.455, 19.953], [-5.074, -10.605, 19.935], [-9.087, -8.885, 19.94], [-3.462, -5.458, 20.722], [-7.469, -3.744, 20.73], [-3.455, -2.017, 20.717], [-3.454, -8.884, 20.732], [-7.47, -7.166, 20.741], [-7.468, -0.29, 20.715], [-7.471, -10.605, 20.722], [-5.89, -5.457, 21.552], [-1.867, -3.738, 21.545], [-5.889, -2.016, 21.523], [-5.886, -8.886, 21.546], [-9.892, -7.17, 21.561], [-1.869, -0.292, 21.528], [-9.896, -10.604, 21.536]]}, "structure_relaxed_in_r2scan": {"lattice_angstrom": [[-8.027, 0.0, 0.0], [-4.013, -12.04, 0.0], [-4.46, -5.898, 37.745]], "species": ["Mo", "Mo", "Mo", "Mo", "Mo", "Mo", "Mo", "Ni", "Ni", "Ni", "Ni", "Ni", "Ni", "Ni", "Ni", "Ni", "Ni", "Ni", "Ni", "Ni", "Ni", "Ni", "Ni", "Ni", "Ni", "Ni", "Ni", "Ni", "Ge", "Ni", "Ni", "Ni", "Ni", "Ni", "Ni", "Ge", "Ge", "Ge", "Ge", "Ge", "Ge", "Ge", "Ni", "Ge", "Ni", "Ge", "Ge", "Ge", "Ge", "Ge", "Ge", "Ge", "Ge", "Ge", "Ge", "Ge", "Ge", "Ge", "Ge", "Ge", "Ge", "Ge", "Ge", "Ge", "Ge", "Ge", "Ge", "Ge", "Ge", "Ge", "Ge", "Ge", "Ge", "Ge", "Ge", "Ge", "Ge", "Ge", "Ge", "Ge", "Ge", "Ge", "Ge", "Ge", "Ge", "Ge", "Ge", "Ge", "Ge", "Ge", "Ge", "Ge", "Ge", "Ge", "Ge", "Ge", "Ge", "Ge", "Ge", "Ge", "Ge", "Ge", "Ge", "Ge", "Ge", "Ge", "Ge", "Ge", "Ge", "Ge", "Ge", "Ge", "Ge", "Ge", "Ge", "Ge", "Ge", "Ge", "Ge", "Ge", "Ge", "Ge", "Ge", "Ge", "Ge", "Ge", "Ge", "Ni", "Ge", "Ge", "Ge", "Ge", "Ge", "Ge", "Ge", "Ni", "Ni", "Ni", "Ni", "Ni", "Ni", "Ni", "Ni", "Ni", "Ni", "Ni", "Ni", "Ni", "Ni", "Ni", "Ni", "Ni", "Ni", "Ni", "Ni", "Ni", "Ni", "Ni", "Ni", "Ni", "Ni", "Ni", "Ni", "Mo", "Mo", "Mo", "Mo", "Mo", "Mo", "Mo", "Ni", "Ni", "Ni", "Ni", "Ni", "Ni", "Ni", "Ni", "Ni", "Ni", "Ni", "Ni", "Ni", "Ni", "Ni", "Ni", "Ni", "Ni", "Ni", "Ni", "Ni", "Ni", "Ni", "Ni", "Ni", "Ni", "Ni", "Ni", "Mo", "Mo", "Mo", "Mo", "Mo", "Mo", "Mo", "Ni", "Ni", "Ni", "Ni", "Ni", "Ni", "Ni", "Ni", "Ni", "Ni", "Ni", "Ni", "Ni", "Ni", "Ni", "Ni", "Ni", "Ni", "Ni", "Ni", "Ni", "Ni", "Ni", "Ni", "Ni", "Ni", "Ni", "Ni"], "cartesian_positions_angstrom": [[-7.843, -8.141, -15.409], [-3.847, -9.872, -15.394], [-3.836, -2.996, -15.38], [-3.832, -6.436, -15.399], [-7.838, -4.713, -15.388], [-7.857, -1.27, -15.367], [-7.834, -11.594, -15.355], [-10.26, -11.596, -14.595], [-2.23, -4.718, -14.569], [-10.255, -8.157, -14.579], [-6.233, -6.427, -14.561], [-6.242, -2.983, -14.533], [-6.263, -9.871, -14.52], [-2.236, -1.269, -14.513], [-4.661, -8.158, -13.81], [-8.667, -6.44, -13.804], [-4.65, -4.717, -13.786], [-8.657, -3.015, -13.778], [-4.68, -11.581, -13.762], [-8.655, -9.832, -13.752], [-4.622, -1.295, -13.729], [-3.01, -6.45, -13.004], [-7.039, -8.1, -12.969], [-2.987, -3.046, -12.958], [-6.989, -4.733, -12.949], [-11.046, -9.874, -12.968], [-7.015, -1.256, -12.904], [-7.084, -11.575, -12.81], [-9.52, -11.566, -12.274], [-5.503, -9.792, -12.081], [-1.416, -1.322, -12.088], [-9.474, -4.81, -12.084], [-5.397, -6.48, -12.052], [-5.425, -2.98, -12.021], [-9.487, -8.086, -12.023], [-3.814, -8.215, -11.542], [-7.88, -3.05, -11.525], [-3.871, -4.768, -11.513], [-7.814, -6.409, -11.482], [-4.064, -11.524, -11.43], [-7.875, -9.623, -11.412], [-3.722, -1.45, -11.385], [-10.286, -10.032, -10.42], [-1.953, -5.931, -10.0], [-8.081, -11.53, -10.102], [-6.061, -2.135, -9.911], [-1.681, -1.964, -9.833], [-5.933, -6.142, -9.814], [-5.962, -10.06, -9.802], [-10.163, -11.848, -8.859], [-10.144, -8.232, -8.835], [-1.923, -4.003, -8.466], [-5.971, -4.092, -8.443], [-2.02, -0.018, -8.389], [-6.039, -8.086, -8.358], [-8.178, -12.029, -7.177], [-8.185, -8.053, -7.182], [-3.939, -8.022, -7.114], [-11.965, -11.988, -7.094], [-3.955, -4.022, -7.059], [-7.975, -4.023, -7.023], [-8.049, -6.071, -5.687], [-8.005, -1.978, -5.675], [-3.993, -6.037, -5.67], [-4.03, -1.984, -5.696], [-8.055, -10.034, -5.709], [-3.992, -10.002, -5.664], [-6.02, -10.033, -4.257], [-6.02, -6.02, -4.257], [-10.033, -10.033, -4.257], [-2.007, -6.02, -4.257], [-2.007, -2.007, -4.257], [-6.02, -2.007, -4.257], [-6.02, -8.027, -2.838], [-6.02, -4.013, -2.838], [-10.033, -8.027, -2.838], [-2.007, -4.013, -2.838], [-2.007, 0.0, -2.838], [-6.02, 0.0, -2.838], [-4.013, -12.04, -1.419], [-4.013, -8.027, -1.419], [-8.027, -12.04, -1.419], [-8.027, -8.027, -1.419], [-8.027, -4.013, -1.419], [-4.013, -4.013, -1.419], [-4.013, -10.033, 0.0], [-4.013, -6.02, 0.0], [-8.027, -10.033, 0.0], [-8.027, -6.02, 0.0], [-8.027, -2.007, 0.0], [-4.013, -2.007, 0.0], [-6.02, -2.007, 1.419], [-10.033, -10.033, 1.419], [-2.007, -2.007, 1.419], [-6.02, -10.033, 1.419], [-6.02, -6.02, 1.419], [-2.007, -6.02, 1.419], [-6.02, 0.0, 2.838], [-10.033, -8.027, 2.838], [-2.007, 0.0, 2.838], [-6.02, -8.027, 2.838], [-6.02, -4.013, 2.838], [-2.007, -4.013, 2.838], [-4.013, -4.013, 4.257], [-8.027, -12.04, 4.257], [-8.027, -4.013, 4.257], [-4.013, -12.04, 4.257], [-4.013, -8.027, 4.257], [-8.027, -8.027, 4.257], [-3.919, -2.006, 5.629], [-8.058, -10.037, 5.713], [-8.084, -2.007, 5.651], [-4.022, -10.026, 5.716], [-4.046, -6.017, 5.713], [-8.034, -6.028, 5.717], [-5.986, -2.007, 6.876], [-2.034, -5.925, 7.138], [-6.046, -10.132, 7.138], [-2.0, -2.01, 7.168], [-6.042, -6.144, 7.207], [-10.056, -9.912, 7.205], [-2.049, -0.063, 8.639], [-2.052, -3.956, 8.64], [-6.086, -8.228, 8.655], [-10.102, -7.829, 8.654], [-10.024, -11.723, 8.884], [-6.008, -4.333, 8.887], [-5.915, -2.009, 9.028], [-4.19, -8.879, 10.311], [-8.203, -7.178, 10.312], [-0.165, -0.294, 10.332], [-8.193, -3.721, 10.331], [-4.08, -2.008, 10.393], [-8.179, -10.611, 10.384], [-4.162, -5.444, 10.381], [-6.63, -8.845, 10.879], [-2.616, -7.212, 10.878], [-2.599, -0.26, 10.906], [-2.599, -3.754, 10.909], [-6.627, -5.432, 10.942], [-10.64, -10.622, 10.94], [-6.702, -2.007, 11.189], [-5.054, -10.585, 11.788], [-9.068, -5.47, 11.789], [-5.071, -0.308, 11.861], [-9.073, -8.89, 11.813], [-5.062, -7.166, 11.808], [-5.072, -3.71, 11.86], [-1.063, -2.007, 11.806], [-7.432, -7.166, 12.629], [-3.42, -8.886, 12.629], [-7.424, -10.604, 12.641], [-3.412, -5.452, 12.64], [-3.409, -2.009, 12.658], [-7.447, -0.25, 12.674], [-7.447, -3.763, 12.674], [-5.845, -8.883, 13.389], [-1.83, -0.278, 13.391], [-9.859, -7.173, 13.39], [-1.831, -3.739, 13.391], [-9.856, -10.598, 13.416], [-5.843, -5.457, 13.415], [-5.846, -2.008, 13.485], [-4.234, -0.282, 14.259], [-4.234, -3.736, 14.259], [-8.254, -8.887, 14.238], [-4.24, -7.17, 14.237], [-8.257, -2.009, 14.244], [-4.246, -10.59, 14.25], [-8.261, -5.465, 14.249], [-2.626, -2.009, 15.061], [-6.652, -0.279, 15.058], [-6.644, -10.598, 15.056], [-2.631, -5.459, 15.056], [-6.65, -3.737, 15.058], [-10.66, -8.884, 15.051], [-6.646, -7.171, 15.052], [-5.051, -2.008, 15.884], [-1.046, -0.284, 15.866], [-9.069, -10.601, 15.873], [-5.055, -5.456, 15.872], [-9.072, -3.734, 15.867], [-5.058, -8.882, 15.871], [-9.07, -7.174, 15.871], [-3.434, -3.733, 16.678], [-7.457, -2.009, 16.668], [-3.434, -0.284, 16.677], [-3.438, -7.172, 16.672], [-7.453, -5.456, 16.671], [-11.468, -10.601, 16.673], [-7.451, -8.884, 16.672], [-5.865, -3.734, 17.48], [-1.85, -2.012, 17.484], [-5.864, -0.287, 17.482], [-5.864, -7.171, 17.486], [-9.875, -5.455, 17.488], [-5.862, -10.604, 17.486], [-9.876, -8.885, 17.488], [-4.261, -5.453, 18.303], [-8.275, -3.736, 18.303], [-4.26, -2.013, 18.305], [-4.26, -8.884, 18.309], [-8.273, -7.17, 18.31], [-0.249, -0.287, 18.298], [-8.275, -10.606, 18.303], [-2.657, -3.737, 19.128], [-6.675, -2.011, 19.116], [-2.658, -0.284, 19.124], [-2.657, -7.168, 19.13], [-6.672, -5.453, 19.124], [-10.686, -10.604, 19.122], [-6.672, -8.886, 19.125], [-5.089, -3.738, 19.924], [-1.069, -2.014, 19.93], [-5.086, -0.288, 19.926], [-5.086, -7.17, 19.943], [-9.09, -5.456, 19.949], [-5.081, -10.603, 19.937], [-9.097, -8.884, 19.939], [-3.47, -5.456, 20.734], [-7.479, -3.739, 20.74], [-3.464, -2.015, 20.727], [-3.465, -8.882, 20.745], [-7.476, -7.169, 20.752], [-7.477, -0.288, 20.728], [-7.48, -10.601, 20.732], [-5.896, -5.454, 21.56], [-1.868, -3.736, 21.56], [-5.892, -2.016, 21.533], [-5.886, -8.888, 21.562], [-9.894, -7.17, 21.572], [-1.873, -0.288, 21.537], [-9.899, -10.603, 21.544]]}}, {"contact_face": "(001)", "contact_strains_percent": [0.1, 0.1], "area_angstrom2": 64.4, "formula": "Ge63Mo12Ni63", "electron_barrier_eV": 0.62, "hole_barrier_eV": 0.03, "interface_energy_J_per_m2": 0.66, "depth_of_the_deepest_atom_whose_bonding_differs_from_the_bulks_angstrom": 5.6, "k_mesh": [4, 4, 1], "largest_force_eV_per_angstrom": 0.091, "relaxation_settled": true, "thickest_mixed_layer_angstrom": 2.2, "contact_atoms": 75, "contact_atoms_over_3.6_angstrom_from_the_semiconductors": 36, "structure_from_the_learned_potential": {"lattice_angstrom": [[8.027, 0.0, 0.0], [0.0, 8.027, 0.0], [-0.986, 2.672, 34.197]], "species": ["Ni", "Ni", "Ni", "Ni", "Ni", "Ni", "Ni", "Ni", "Mo", "Mo", "Ge", "Ge", "Ni", "Ni", "Ni", "Ni", "Ni", "Ni", "Ni", "Ni", "Ge", "Ge", "Ge", "Ge", "Ge", "Ge", "Ge", "Ge", "Ge", "Ge", "Ge", "Ge", "Ge", "Ge", "Ge", "Ge", "Ge", "Ge", "Ge", "Ge", "Ge", "Ge", "Ge", "Ge", "Ge", "Ge", "Ge", "Ge", "Ge", "Ge", "Ge", "Ge", "Ge", "Ge", "Ge", "Ge", "Ge", "Ge", "Ge", "Ge", "Ge", "Ge", "Ge", "Ge", "Ge", "Ge", "Ge", "Ge", "Ge", "Ge", "Ge", "Ge", "Ge", "Ge", "Ge", "Ge", "Ni", "Ge", "Ni", "Ge", "Ni", "Ge", "Ni", "Ni", "Ge", "Ni", "Ni", "Ge", "Ni", "Ni", "Ni", "Ni", "Ni", "Ni", "Ni", "Mo", "Ni", "Mo", "Mo", "Mo", "Ni", "Ni", "Ni", "Ni", "Ni", "Ni", "Ni", "Ni", "Mo", "Mo", "Ni", "Ni", "Ni", "Ni", "Ni", "Ni", "Ni", "Ni", "Mo", "Mo", "Ni", "Ni", "Ni", "Ni", "Ni", "Ni", "Ni", "Ni", "Mo", "Mo", "Ni", "Ni", "Ni", "Ni", "Ni", "Ni", "Ni", "Ni"], "cartesian_positions_angstrom": [[7.734, 6.672, -13.942], [3.72, 2.657, -13.942], [1.308, 1.964, -13.95], [5.321, 5.978, -13.951], [2.199, 7.522, -13.941], [6.211, 3.507, -13.941], [2.924, 5.163, -13.91], [6.938, 1.15, -13.91], [0.527, 4.313, -13.873], [4.542, 0.301, -13.873], [0.505, 0.214, -12.38], [4.518, 4.227, -12.38], [2.694, 1.176, -12.173], [6.707, 5.189, -12.174], [1.433, 6.095, -12.141], [5.446, 2.082, -12.14], [2.208, 3.558, -12.148], [6.222, 7.571, -12.149], [3.947, 6.437, -11.763], [7.961, 2.423, -11.762], [0.379, 4.531, -10.86], [4.392, 0.517, -10.859], [5.787, 6.048, -10.148], [1.774, 2.035, -10.147], [2.423, 6.086, -9.988], [6.437, 2.072, -9.987], [2.048, 4.02, -8.588], [6.061, 8.033, -8.588], [5.976, 4.064, -8.568], [1.962, 0.05, -8.569], [-0.003, 4.057, -7.153], [4.01, 0.044, -7.154], [4.021, 3.979, -7.089], [0.008, 7.993, -7.09], [4.01, 6.038, -5.71], [4.017, 1.994, -5.662], [0.004, 6.008, -5.663], [-0.004, 2.024, -5.709], [6.02, 2.007, -4.257], [6.02, 6.02, -4.257], [2.007, 2.007, -4.257], [2.007, 6.02, -4.257], [6.02, 4.013, -2.838], [6.02, 8.027, -2.838], [2.007, 4.013, -2.838], [2.007, 8.027, -2.838], [0.0, 0.0, -1.419], [0.0, 4.013, -1.419], [4.013, 0.0, -1.419], [4.013, 4.013, -1.419], [0.0, 2.007, 0.0], [0.0, 6.02, 0.0], [4.013, 2.007, 0.0], [4.013, 6.02, 0.0], [2.007, 6.02, 1.419], [2.007, 2.007, 1.419], [6.02, 6.02, 1.419], [6.02, 2.007, 1.419], [2.007, 8.027, 2.838], [2.007, 4.013, 2.838], [6.02, 8.027, 2.838], [6.02, 4.013, 2.838], [4.013, 4.013, 4.257], [4.013, 0.0, 4.257], [8.027, 4.013, 4.257], [8.027, 0.0, 4.257], [4.109, 6.061, 5.724], [3.938, 1.958, 5.83], [8.056, 6.061, 5.6], [8.015, 1.941, 5.725], [5.983, 6.844, 7.26], [6.888, 4.025, 7.796], [1.869, 1.538, 7.322], [6.031, 1.342, 7.132], [2.314, 6.729, 7.379], [1.626, 4.009, 7.97], [8.185, 6.041, 7.829], [4.343, 4.6, 8.064], [1.858, -0.181, 9.394], [4.216, 0.372, 9.507], [1.292, 2.246, 9.613], [6.945, 1.589, 9.555], [2.725, 5.471, 9.605], [5.875, 3.785, 9.858], [7.613, 6.887, 9.936], [5.254, 6.193, 9.578], [0.261, 4.556, 9.803], [3.551, 3.025, 10.042], [5.93, -0.185, 11.366], [0.367, 0.612, 11.396], [2.731, 1.293, 11.443], [5.196, 2.121, 11.49], [1.184, 6.189, 11.514], [1.932, 3.83, 11.524], [4.369, 4.656, 11.535], [3.527, 6.942, 11.541], [6.72, 5.399, 11.562], [7.605, 3.026, 11.603], [3.558, 2.957, 13.253], [7.566, 7.026, 13.253], [1.935, -0.218, 13.246], [5.942, 3.794, 13.267], [2.747, 5.379, 13.285], [6.761, 1.348, 13.235], [5.169, 6.211, 13.265], [1.172, 2.148, 13.245], [4.369, 0.57, 13.225], [0.357, 4.618, 13.283], [3.554, 7.003, 15.029], [7.567, 2.98, 15.019], [1.944, 3.781, 15.011], [5.955, -0.215, 15.016], [2.752, 1.362, 15.014], [6.759, 5.394, 15.015], [5.17, 2.164, 15.007], [1.15, 6.2, 15.016], [4.362, 4.591, 15.015], [0.351, 0.591, 15.019], [3.558, 2.985, 16.765], [7.566, 7.0, 16.768], [1.941, -0.221, 16.78], [5.958, 3.789, 16.77], [2.743, 5.386, 16.773], [6.759, 1.373, 16.778], [5.165, 6.182, 16.773], [1.155, 2.171, 16.774], [4.367, 0.586, 16.779], [0.353, 4.597, 16.769], [3.558, 6.994, 18.525], [7.574, 2.983, 18.524], [1.948, 3.792, 18.523], [5.958, -0.222, 18.526], [2.746, 1.379, 18.524], [6.758, 5.391, 18.522], [5.163, 2.184, 18.541], [1.147, 6.195, 18.54], [4.365, 4.58, 18.543], [0.351, 0.568, 18.546]]}, "structure_relaxed_in_r2scan": {"lattice_angstrom": [[8.027, 0.0, 0.0], [0.0, 8.027, 0.0], [-0.965, 2.666, 34.223]], "species": ["Ni", "Ni", "Ni", "Ni", "Ni", "Ni", "Ni", "Ni", "Mo", "Mo", "Ge", "Ge", "Ni", "Ni", "Ni", "Ni", "Ni", "Ni", "Ni", "Ni", "Ge", "Ge", "Ge", "Ge", "Ge", "Ge", "Ge", "Ge", "Ge", "Ge", "Ge", "Ge", "Ge", "Ge", "Ge", "Ge", "Ge", "Ge", "Ge", "Ge", "Ge", "Ge", "Ge", "Ge", "Ge", "Ge", "Ge", "Ge", "Ge", "Ge", "Ge", "Ge", "Ge", "Ge", "Ge", "Ge", "Ge", "Ge", "Ge", "Ge", "Ge", "Ge", "Ge", "Ge", "Ge", "Ge", "Ge", "Ge", "Ge", "Ge", "Ge", "Ge", "Ge", "Ge", "Ge", "Ge", "Ni", "Ge", "Ni", "Ge", "Ni", "Ge", "Ni", "Ni", "Ge", "Ni", "Ni", "Ge", "Ni", "Ni", "Ni", "Ni", "Ni", "Ni", "Ni", "Mo", "Ni", "Mo", "Mo", "Mo", "Ni", "Ni", "Ni", "Ni", "Ni", "Ni", "Ni", "Ni", "Mo", "Mo", "Ni", "Ni", "Ni", "Ni", "Ni", "Ni", "Ni", "Ni", "Mo", "Mo", "Ni", "Ni", "Ni", "Ni", "Ni", "Ni", "Ni", "Ni", "Mo", "Mo", "Ni", "Ni", "Ni", "Ni", "Ni", "Ni", "Ni", "Ni"], "cartesian_positions_angstrom": [[7.702, 6.662, -13.957], [3.688, 2.647, -13.96], [1.286, 1.968, -13.97], [5.299, 5.981, -13.97], [2.189, 7.533, -13.966], [6.2, 3.518, -13.968], [2.9, 5.177, -13.936], [6.915, 1.165, -13.933], [0.509, 4.311, -13.91], [4.523, 0.297, -13.909], [0.481, 0.223, -12.439], [4.491, 4.237, -12.442], [2.646, 1.171, -12.17], [6.657, 5.181, -12.169], [1.427, 6.136, -12.159], [5.44, 2.124, -12.158], [2.191, 3.565, -12.189], [6.207, 7.578, -12.187], [3.939, 6.425, -11.736], [7.951, 2.411, -11.736], [0.368, 4.545, -10.892], [4.382, 0.532, -10.892], [5.777, 6.079, -10.146], [1.766, 2.066, -10.145], [2.393, 6.056, -9.988], [6.406, 2.042, -9.987], [2.089, 4.013, -8.549], [6.103, 8.026, -8.549], [5.975, 4.067, -8.578], [1.963, 0.054, -8.579], [0.008, 4.051, -7.16], [4.022, 0.038, -7.16], [4.047, 3.981, -7.059], [0.034, 7.994, -7.06], [4.01, 6.047, -5.704], [4.022, 1.982, -5.657], [0.009, 5.997, -5.657], [-0.004, 2.032, -5.704], [6.02, 2.007, -4.257], [6.02, 6.02, -4.257], [2.007, 2.007, -4.257], [2.007, 6.02, -4.257], [6.02, 4.013, -2.838], [6.02, 8.027, -2.838], [2.007, 4.013, -2.838], [2.007, 8.027, -2.838], [0.0, 0.0, -1.419], [0.0, 4.013, -1.419], [4.013, 0.0, -1.419], [4.013, 4.013, -1.419], [0.0, 2.007, 0.0], [0.0, 6.02, 0.0], [4.013, 2.007, 0.0], [4.013, 6.02, 0.0], [2.007, 6.02, 1.419], [2.007, 2.007, 1.419], [6.02, 6.02, 1.419], [6.02, 2.007, 1.419], [2.007, 8.027, 2.838], [2.007, 4.013, 2.838], [6.02, 8.027, 2.838], [6.02, 4.013, 2.838], [4.013, 4.013, 4.257], [4.013, 0.0, 4.257], [8.027, 4.013, 4.257], [8.027, 0.0, 4.257], [4.107, 6.084, 5.715], [3.968, 1.969, 5.82], [8.028, 6.055, 5.604], [8.1, 1.928, 5.676], [5.955, 6.895, 7.285], [6.894, 3.996, 7.892], [1.915, 1.538, 7.331], [6.118, 1.412, 7.081], [2.278, 6.731, 7.405], [1.632, 4.002, 7.983], [8.127, 6.043, 7.83], [4.357, 4.608, 8.084], [1.869, -0.208, 9.443], [4.233, 0.432, 9.566], [1.258, 2.239, 9.625], [6.891, 1.585, 9.601], [2.719, 5.444, 9.6], [5.868, 3.824, 9.913], [7.61, 6.875, 9.964], [5.248, 6.228, 9.578], [0.272, 4.572, 9.82], [3.557, 3.019, 10.048], [5.93, -0.177, 11.365], [0.37, 0.599, 11.409], [2.73, 1.292, 11.463], [5.197, 2.127, 11.521], [1.181, 6.183, 11.532], [1.937, 3.83, 11.529], [4.359, 4.668, 11.554], [3.515, 6.942, 11.544], [6.724, 5.399, 11.583], [7.61, 3.022, 11.613], [3.555, 2.961, 13.258], [7.569, 7.024, 13.265], [1.941, -0.216, 13.258], [5.944, 3.786, 13.28], [2.75, 5.386, 13.296], [6.765, 1.344, 13.248], [5.165, 6.22, 13.267], [1.165, 2.146, 13.257], [4.359, 0.561, 13.235], [0.361, 4.604, 13.285], [3.558, 7.0, 15.037], [7.563, 2.979, 15.027], [1.95, 3.784, 15.024], [5.959, -0.215, 15.029], [2.755, 1.366, 15.023], [6.76, 5.4, 15.018], [5.164, 2.16, 15.019], [1.145, 6.201, 15.024], [4.364, 4.584, 15.023], [0.35, 0.584, 15.027], [3.556, 2.984, 16.769], [7.564, 6.998, 16.774], [1.948, -0.22, 16.79], [5.967, 3.791, 16.781], [2.743, 5.392, 16.782], [6.76, 1.38, 16.788], [5.154, 6.18, 16.783], [1.144, 2.171, 16.78], [4.366, 0.576, 16.788], [0.349, 4.586, 16.777], [3.555, 6.991, 18.542], [7.57, 2.98, 18.542], [1.956, 3.791, 18.534], [5.968, -0.22, 18.538], [2.748, 1.39, 18.528], [6.758, 5.402, 18.528], [5.155, 2.179, 18.551], [1.14, 6.189, 18.549], [4.367, 4.568, 18.554], [0.352, 0.558, 18.557]]}}, {"contact_face": "(121)", "contact_strains_percent": [1.1, -3.5], "area_angstrom2": 80.5, "formula": "Ge90Mo16Ni81", "electron_barrier_eV": 0.64, "hole_barrier_eV": 0.01, "interface_energy_J_per_m2": 0.45, "k_mesh": [4, 4, 1], "largest_force_eV_per_angstrom": 0.083, "relaxation_settled": true, "thickest_mixed_layer_angstrom": 1.8, "contact_atoms": 97, "contact_atoms_over_3.6_angstrom_from_the_semiconductors": 45, "structure_from_the_learned_potential": {"lattice_angstrom": [[-8.027, -4.013, 0.0], [4.013, -8.027, 0.0], [2.631, 3.091, 38.198]], "species": ["Mo", "Mo", "Ni", "Ni", "Ni", "Ni", "Ni", "Ni", "Ni", "Ni", "Ni", "Ni", "Ni", "Mo", "Ni", "Ge", "Ge", "Ge", "Ni", "Ge", "Ni", "Ni", "Ni", "Ni", "Ni", "Ni", "Ni", "Ni", "Ge", "Ni", "Ni", "Ge", "Ge", "Ge", "Ge", "Ge", "Ge", "Ge", "Ge", "Ge", "Ge", "Ge", "Ge", "Ge", "Ge", "Ge", "Ge", "Ge", "Ge", "Ge", "Ge", "Ge", "Ge", "Ge", "Ge", "Ge", "Ge", "Ge", "Ge", "Ge", "Ge", "Ge", "Ge", "Ge", "Ge", "Ge", "Ge", "Ge", "Ge", "Ge", "Ge", "Ge", "Ge", "Ge", "Ge", "Ge", "Ge", "Ge", "Ge", "Ge", "Ge", "Ge", "Ge", "Ge", "Ge", "Ge", "Ge", "Ge", "Ge", "Ge", "Ge", "Ge", "Ge", "Ge", "Ge", "Ge", "Ge", "Ge", "Ge", "Ge", "Ge", "Ge", "Ge", "Ge", "Ge", "Ge", "Ge", "Ge", "Ge", "Ge", "Ge", "Ge", "Ge", "Mo", "Ni", "Ni", "Ni", "Ni", "Ni", "Ni", "Ni", "Ni", "Ni", "Ni", "Ge", "Ge", "Ge", "Ni", "Ni", "Ni", "Ni", "Mo", "Ni", "Ni", "Mo", "Ni", "Ni", "Mo", "Ni", "Ni", "Ni", "Ni", "Ni", "Ni", "Ni", "Ni", "Ni", "Ni", "Mo", "Mo", "Mo", "Ni", "Ni", "Ni", "Ni", "Ni", "Ni", "Ni", "Ni", "Ni", "Ni", "Ni", "Ni", "Mo", "Mo", "Mo", "Ni", "Ni", "Ni", "Ni", "Ni", "Ni", "Ni", "Ni", "Ni", "Ni", "Ni", "Ni", "Mo", "Mo", "Mo", "Ni", "Ni", "Ni", "Ni", "Ni", "Ni"], "cartesian_positions_angstrom": [[-6.991, -4.136, -14.427], [-0.422, -4.104, -14.332], [0.696, -9.014, -14.35], [-4.087, -7.334, -14.323], [0.157, -6.526, -14.32], [-1.157, -10.565, -14.32], [-2.772, -3.324, -14.27], [2.031, -4.946, -14.293], [-4.624, -4.968, -14.285], [2.553, -7.342, -14.266], [-3.634, -9.768, -14.273], [-2.234, -5.755, -14.262], [-6.533, -6.55, -14.29], [-1.729, -8.184, -14.219], [-0.884, -1.728, -14.259], [0.86, -7.746, -12.417], [-5.371, -7.503, -12.368], [-4.192, -3.584, -12.303], [-2.641, -10.81, -12.284], [-0.311, -0.402, -12.272], [-2.337, -1.955, -12.172], [-1.252, -6.758, -12.163], [-3.183, -8.439, -12.142], [-3.608, -5.928, -12.125], [-5.998, -5.227, -12.141], [2.711, -5.951, -12.112], [-1.78, -4.346, -12.112], [-0.831, -9.307, -12.063], [0.478, -5.154, -12.055], [0.15, -2.796, -12.053], [2.179, -8.039, -10.589], [-2.293, -6.107, -10.203], [-1.289, -2.259, -10.09], [-2.522, -9.907, -10.077], [-6.611, -6.053, -9.984], [2.93, -5.926, -9.81], [-6.133, -3.957, -8.652], [-1.98, -4.136, -8.651], [-2.056, -7.984, -8.601], [-5.982, -7.995, -8.55], [2.117, -8.041, -8.354], [-4.041, -3.985, -7.257], [0.002, -4.113, -7.146], [-0.031, -8.03, -7.156], [-4.007, -7.931, -7.08], [-7.943, -4.019, -6.981], [-0.0, -6.062, -5.674], [0.011, -2.08, -5.678], [-4.01, -9.977, -5.662], [-4.015, -5.932, -5.694], [-4.022, -2.018, -5.731], [-2.007, -2.007, -4.257], [2.007, -6.02, -4.257], [-6.02, -6.02, -4.257], [-2.007, -10.033, -4.257], [-2.007, -6.02, -4.257], [2.007, -8.027, -2.838], [2.007, -4.013, -2.838], [-6.02, -4.013, -2.838], [-2.007, -8.027, -2.838], [-2.007, -4.013, -2.838], [0.0, -4.013, -1.419], [0.0, 0.0, -1.419], [-4.013, -8.027, -1.419], [-4.013, -4.013, -1.419], [0.0, -8.027, -1.419], [0.0, -2.007, 0.0], [-4.013, -10.033, 0.0], [-4.013, -6.02, 0.0], [-4.013, -2.007, 0.0], [0.0, -6.02, 0.0], [2.007, -6.02, 1.419], [-6.02, -6.02, 1.419], [-2.007, -10.033, 1.419], [-2.007, -6.02, 1.419], [-2.007, -2.007, 1.419], [2.007, -4.013, 2.838], [-6.02, -4.013, 2.838], [-2.007, -8.027, 2.838], [-2.007, -4.013, 2.838], [2.007, -8.027, 2.838], [4.013, -8.027, 4.257], [-4.013, -8.027, 4.257], [-4.013, -4.013, 4.257], [0.0, -8.027, 4.257], [0.0, -4.013, 4.257], [-4.027, -10.041, 5.684], [-4.033, -6.022, 5.686], [-4.002, -2.005, 5.678], [-0.003, -6.014, 5.68], [0.003, -2.007, 5.698], [-2.005, -10.085, 7.074], [-2.016, -5.971, 7.082], [-2.004, -1.966, 7.131], [1.993, -6.013, 7.134], [-6.027, -6.092, 7.153], [-2.028, -8.032, 8.409], [-6.007, -4.064, 8.527], [-1.993, -3.966, 8.546], [2.019, -7.99, 8.598], [1.975, -4.073, 8.653], [-0.08, -8.036, 9.911], [-3.947, -8.031, 9.95], [-3.963, -11.914, 10.002], [-4.004, -4.024, 10.03], [-0.053, -4.003, 10.125], [-0.91, -6.164, 11.286], [-0.733, -9.91, 11.361], [-3.55, -6.092, 11.434], [-3.423, -9.918, 11.461], [0.032, -1.81, 11.52], [-2.28, -2.842, 11.856], [2.154, -6.454, 13.184], [0.052, -7.804, 13.4], [-4.365, -8.727, 13.387], [-1.942, -9.468, 13.389], [-2.414, -7.035, 13.425], [-1.541, -0.826, 13.456], [-4.696, -6.15, 13.486], [-2.878, -4.553, 13.505], [-3.679, -11.155, 13.56], [-3.616, -2.181, 13.545], [-7.097, -5.448, 13.584], [-0.766, -3.119, 13.617], [1.594, -3.68, 13.732], [-5.336, -3.862, 13.742], [-0.655, -5.384, 13.766], [-1.37, -8.096, 15.477], [1.014, -8.894, 15.548], [-3.248, -9.704, 15.567], [0.498, -6.511, 15.593], [-3.789, -7.319, 15.558], [2.388, -4.931, 15.654], [-0.54, -1.692, 15.638], [-2.435, -3.255, 15.621], [-4.296, -4.884, 15.671], [-4.882, -2.449, 15.651], [2.929, -7.346, 15.652], [-1.958, -5.691, 15.667], [-6.159, -6.458, 15.705], [-6.725, -4.106, 15.678], [0.022, -4.112, 15.711], [-5.732, -5.128, 17.715], [0.96, -5.156, 17.696], [-0.388, -9.131, 17.635], [-5.2, -7.567, 17.698], [1.481, -7.56, 17.682], [-3.865, -3.532, 17.68], [-0.928, -6.747, 17.685], [-2.272, -10.746, 17.704], [0.418, -2.736, 17.744], [-3.36, -5.944, 17.696], [-4.678, -9.955, 17.696], [-2.011, -1.909, 17.676], [-2.805, -8.349, 17.641], [-0.133, -0.331, 17.716], [-1.483, -4.336, 17.706], [-2.896, -4.573, 19.75], [-4.224, -8.592, 19.752], [2.474, -8.596, 19.745], [-2.363, -6.994, 19.74], [-3.692, -11.01, 19.768], [-1.024, -2.99, 19.776], [1.919, -6.196, 19.778], [-3.434, -2.167, 19.732], [-4.771, -6.189, 19.771], [-0.498, -5.378, 19.774], [-1.835, -9.376, 19.748], [-7.184, -5.374, 19.785], [0.033, -7.792, 19.763], [-5.315, -3.776, 19.771], [1.376, -3.79, 19.791], [-0.029, -4.022, 21.848], [-1.398, -8.014, 21.803], [-6.733, -4.001, 21.828], [0.486, -6.441, 21.857], [-4.861, -2.425, 21.802], [-6.195, -6.437, 21.838], [-3.265, -9.626, 21.835], [-0.577, -1.621, 21.849], [-1.935, -5.61, 21.828], [2.341, -4.82, 21.853], [1.039, -8.823, 21.793], [-4.342, -4.81, 21.845], [2.893, -7.243, 21.838], [-2.477, -3.21, 21.849], [-3.808, -7.228, 21.852]]}, "structure_relaxed_in_r2scan": {"lattice_angstrom": [[-8.027, -4.013, 0.0], [4.013, -8.027, 0.0], [2.627, 3.141, 38.175]], "species": ["Mo", "Mo", "Ni", "Ni", "Ni", "Ni", "Ni", "Ni", "Ni", "Ni", "Ni", "Ni", "Ni", "Mo", "Ni", "Ge", "Ge", "Ge", "Ni", "Ge", "Ni", "Ni", "Ni", "Ni", "Ni", "Ni", "Ni", "Ni", "Ge", "Ni", "Ni", "Ge", "Ge", "Ge", "Ge", "Ge", "Ge", "Ge", "Ge", "Ge", "Ge", "Ge", "Ge", "Ge", "Ge", "Ge", "Ge", "Ge", "Ge", "Ge", "Ge", "Ge", "Ge", "Ge", "Ge", "Ge", "Ge", "Ge", "Ge", "Ge", "Ge", "Ge", "Ge", "Ge", "Ge", "Ge", "Ge", "Ge", "Ge", "Ge", "Ge", "Ge", "Ge", "Ge", "Ge", "Ge", "Ge", "Ge", "Ge", "Ge", "Ge", "Ge", "Ge", "Ge", "Ge", "Ge", "Ge", "Ge", "Ge", "Ge", "Ge", "Ge", "Ge", "Ge", "Ge", "Ge", "Ge", "Ge", "Ge", "Ge", "Ge", "Ge", "Ge", "Ge", "Ge", "Ge", "Ge", "Ge", "Ge", "Ge", "Ge", "Ge", "Ge", "Mo", "Ni", "Ni", "Ni", "Ni", "Ni", "Ni", "Ni", "Ni", "Ni", "Ni", "Ge", "Ge", "Ge", "Ni", "Ni", "Ni", "Ni", "Mo", "Ni", "Ni", "Mo", "Ni", "Ni", "Mo", "Ni", "Ni", "Ni", "Ni", "Ni", "Ni", "Ni", "Ni", "Ni", "Ni", "Mo", "Mo", "Mo", "Ni", "Ni", "Ni", "Ni", "Ni", "Ni", "Ni", "Ni", "Ni", "Ni", "Ni", "Ni", "Mo", "Mo", "Mo", "Ni", "Ni", "Ni", "Ni", "Ni", "Ni", "Ni", "Ni", "Ni", "Ni", "Ni", "Ni", "Mo", "Mo", "Mo", "Ni", "Ni", "Ni", "Ni", "Ni", "Ni"], "cartesian_positions_angstrom": [[-6.979, -4.15, -14.4], [-0.406, -4.121, -14.298], [0.698, -9.034, -14.321], [-4.081, -7.359, -14.304], [0.16, -6.54, -14.299], [-1.144, -10.586, -14.321], [-2.765, -3.343, -14.263], [2.019, -4.959, -14.282], [-4.622, -4.994, -14.267], [2.552, -7.358, -14.242], [-3.651, -9.778, -14.254], [-2.238, -5.766, -14.226], [-6.536, -6.571, -14.256], [-1.721, -8.203, -14.202], [-0.869, -1.737, -14.222], [0.852, -7.756, -12.41], [-5.386, -7.507, -12.359], [-4.209, -3.586, -12.282], [-2.646, -10.814, -12.286], [-0.327, -0.392, -12.244], [-2.336, -1.959, -12.149], [-1.247, -6.749, -12.139], [-3.186, -8.437, -12.154], [-3.627, -5.925, -12.093], [-6.005, -5.234, -12.137], [2.694, -5.923, -12.108], [-1.804, -4.352, -12.144], [-0.844, -9.318, -12.044], [0.458, -5.167, -11.972], [0.145, -2.816, -11.982], [2.148, -8.031, -10.578], [-2.3, -6.095, -10.185], [-1.312, -2.253, -10.071], [-2.51, -9.922, -10.064], [-6.6, -6.044, -9.964], [2.936, -5.905, -9.806], [-6.132, -3.96, -8.642], [-1.978, -4.134, -8.622], [-2.061, -7.996, -8.594], [-5.976, -7.991, -8.534], [2.118, -8.023, -8.337], [-4.046, -3.984, -7.239], [0.013, -4.104, -7.136], [-0.037, -8.02, -7.145], [-4.003, -7.934, -7.066], [-7.938, -4.006, -6.976], [0.002, -6.05, -5.667], [0.006, -2.07, -5.68], [-4.011, -9.971, -5.654], [-4.013, -5.939, -5.685], [-4.023, -2.017, -5.722], [-2.007, -2.007, -4.257], [2.007, -6.02, -4.257], [-6.02, -6.02, -4.257], [-2.007, -10.033, -4.257], [-2.007, -6.02, -4.257], [2.007, -8.027, -2.838], [2.007, -4.013, -2.838], [-6.02, -4.013, -2.838], [-2.007, -8.027, -2.838], [-2.007, -4.013, -2.838], [0.0, -4.013, -1.419], [0.0, 0.0, -1.419], [-4.013, -8.027, -1.419], [-4.013, -4.013, -1.419], [0.0, -8.027, -1.419], [0.0, -2.007, 0.0], [-4.013, -10.033, 0.0], [-4.013, -6.02, 0.0], [-4.013, -2.007, 0.0], [0.0, -6.02, 0.0], [2.007, -6.02, 1.419], [-6.02, -6.02, 1.419], [-2.007, -10.033, 1.419], [-2.007, -6.02, 1.419], [-2.007, -2.007, 1.419], [2.007, -4.013, 2.838], [-6.02, -4.013, 2.838], [-2.007, -8.027, 2.838], [-2.007, -4.013, 2.838], [2.007, -8.027, 2.838], [4.013, -8.027, 4.257], [-4.013, -8.027, 4.257], [-4.013, -4.013, 4.257], [0.0, -8.027, 4.257], [0.0, -4.013, 4.257], [-4.026, -10.039, 5.68], [-4.032, -6.025, 5.685], [-4.006, -2.003, 5.679], [-0.002, -6.014, 5.68], [-0.004, -2.007, 5.692], [-2.006, -10.067, 7.078], [-2.017, -5.971, 7.084], [-2.007, -1.966, 7.126], [1.998, -6.027, 7.121], [-6.035, -6.077, 7.134], [-2.036, -8.019, 8.428], [-6.038, -4.051, 8.51], [-2.0, -3.962, 8.535], [2.022, -7.992, 8.599], [1.994, -4.077, 8.608], [-0.069, -8.034, 9.938], [-3.954, -8.013, 9.955], [-3.972, -11.931, 10.024], [-4.037, -4.023, 9.988], [-0.034, -4.016, 10.066], [-0.924, -6.118, 11.253], [-0.733, -9.942, 11.342], [-3.524, -6.045, 11.408], [-3.453, -9.919, 11.457], [0.055, -1.894, 11.49], [-2.279, -2.79, 11.857], [2.119, -6.445, 13.232], [0.024, -7.83, 13.32], [-4.378, -8.732, 13.381], [-1.958, -9.487, 13.344], [-2.427, -7.052, 13.449], [-1.549, -0.826, 13.506], [-4.688, -6.138, 13.469], [-2.872, -4.539, 13.46], [-3.699, -11.148, 13.575], [-3.625, -2.187, 13.551], [-7.096, -5.434, 13.57], [-0.746, -3.122, 13.605], [1.595, -3.663, 13.703], [-5.337, -3.862, 13.74], [-0.672, -5.395, 13.744], [-1.364, -8.107, 15.455], [1.004, -8.888, 15.534], [-3.24, -9.721, 15.555], [0.516, -6.519, 15.53], [-3.79, -7.325, 15.552], [2.394, -4.943, 15.624], [-0.538, -1.704, 15.637], [-2.448, -3.25, 15.614], [-4.29, -4.893, 15.656], [-4.882, -2.456, 15.643], [2.942, -7.364, 15.672], [-1.956, -5.691, 15.649], [-6.158, -6.468, 15.681], [-6.722, -4.112, 15.68], [0.013, -4.108, 15.697], [-5.734, -5.132, 17.709], [0.96, -5.159, 17.67], [-0.39, -9.134, 17.62], [-5.206, -7.56, 17.69], [1.473, -7.552, 17.671], [-3.87, -3.529, 17.675], [-0.926, -6.743, 17.67], [-2.271, -10.743, 17.703], [0.422, -2.736, 17.741], [-3.347, -5.946, 17.681], [-4.663, -9.946, 17.678], [-2.004, -1.902, 17.664], [-2.795, -8.338, 17.62], [-0.128, -0.321, 17.718], [-1.476, -4.327, 17.689], [-2.901, -4.57, 19.744], [-4.221, -8.584, 19.749], [2.466, -8.591, 19.744], [-2.364, -6.98, 19.738], [-3.693, -10.996, 19.77], [-1.03, -2.98, 19.777], [1.924, -6.182, 19.765], [-3.435, -2.159, 19.725], [-4.773, -6.178, 19.764], [-0.484, -5.371, 19.752], [-1.825, -9.361, 19.731], [-7.178, -5.365, 19.779], [0.041, -7.776, 19.752], [-5.311, -3.76, 19.767], [1.381, -3.778, 19.79], [-0.034, -4.012, 21.851], [-1.403, -8.01, 21.802], [-6.731, -3.998, 21.836], [0.477, -6.422, 21.858], [-4.866, -2.408, 21.81], [-6.206, -6.418, 21.846], [-3.266, -9.614, 21.836], [-0.578, -1.604, 21.839], [-1.926, -5.596, 21.816], [2.35, -4.804, 21.846], [1.033, -8.806, 21.792], [-4.338, -4.795, 21.836], [2.899, -7.226, 21.818], [-2.479, -3.188, 21.844], [-3.799, -7.209, 21.838]]}}, {"contact_face": "(211)", "contact_strains_percent": [1.1, -3.5], "area_angstrom2": 80.5, "formula": "Ge83Mo15Ni75", "electron_barrier_eV": 0.67, "hole_barrier_eV": -0.02, "interface_energy_J_per_m2": 0.52, "rough_electron_barriers_at_the_semiconductors_upper_and_lower_faces_from_the_field_in_its_middle_eV": [0.73, 0.61], "depth_of_the_deepest_atom_whose_bonding_differs_from_the_bulks_angstrom": 4.3, "k_mesh": [4, 4, 1], "largest_force_eV_per_angstrom": 0.086, "relaxation_settled": true, "thickest_mixed_layer_angstrom": 2.0, "contact_atoms": 90, "contact_atoms_over_3.6_angstrom_from_the_semiconductors": 43, "structure_from_the_learned_potential": {"lattice_angstrom": [[4.013, 8.027, 0.0], [-8.027, 4.013, 0.0], [1.369, -0.67, 34.996]], "species": ["Ni", "Ni", "Ni", "Ni", "Ni", "Ni", "Ni", "Ni", "Ni", "Mo", "Mo", "Mo", "Ni", "Ni", "Ni", "Ni", "Ni", "Ni", "Ni", "Ni", "Ge", "Ge", "Ni", "Ni", "Ge", "Ge", "Ge", "Ni", "Ni", "Ge", "Ge", "Ge", "Ge", "Ni", "Ge", "Ge", "Ge", "Ge", "Ge", "Ge", "Ge", "Ge", "Ge", "Ge", "Ge", "Ge", "Ge", "Ge", "Ge", "Ge", "Ge", "Ge", "Ge", "Ge", "Ge", "Ge", "Ge", "Ge", "Ge", "Ge", "Ge", "Ge", "Ge", "Ge", "Ge", "Ge", "Ge", "Ge", "Ge", "Ge", "Ge", "Ge", "Ge", "Ge", "Ge", "Ge", "Ge", "Ge", "Ge", "Ge", "Ge", "Ge", "Ge", "Ge", "Ge", "Ge", "Ge", "Ge", "Ge", "Ge", "Ge", "Ge", "Ge", "Ge", "Ge", "Ge", "Ge", "Ge", "Ge", "Ge", "Ge", "Ge", "Ge", "Ni", "Ge", "Ni", "Ni", "Ge", "Ge", "Ge", "Ni", "Ge", "Ni", "Ni", "Ni", "Ni", "Ni", "Ni", "Ni", "Ni", "Ni", "Ni", "Mo", "Mo", "Mo", "Ni", "Ni", "Ni", "Ni", "Ni", "Ni", "Ni", "Ni", "Ni", "Ni", "Ni", "Ni", "Mo", "Mo", "Mo", "Ni", "Ni", "Ni", "Ni", "Ni", "Ni", "Ni", "Ni", "Ni", "Ni", "Ni", "Ni", "Mo", "Mo", "Mo", "Ni", "Ni", "Ni", "Ni", "Ni", "Ni", "Ni", "Ni", "Ni", "Ni", "Ni", "Ni", "Mo", "Mo", "Mo", "Ni", "Ni", "Ni"], "cartesian_positions_angstrom": [[0.937, 2.892, -14.436], [0.957, 9.568, -14.392], [-3.078, 8.223, -14.413], [0.248, 0.533, -14.017], [0.284, 7.2, -13.968], [-3.732, 5.879, -13.956], [-4.454, 3.5, -13.673], [-0.403, 4.808, -13.604], [-4.476, 10.166, -13.602], [-1.207, 9.203, -13.253], [-5.186, 7.775, -13.225], [-1.133, 2.444, -13.119], [-5.889, 5.422, -12.768], [2.233, 8.105, -12.712], [-1.755, 6.667, -12.554], [-2.605, 11.134, -12.464], [-2.579, 4.355, -12.368], [1.482, 5.761, -12.167], [-3.267, 1.993, -11.879], [0.844, 3.277, -11.857], [-3.087, 8.41, -11.7], [0.173, 7.744, -11.539], [-4.041, 6.128, -11.376], [0.109, 1.032, -11.383], [-4.668, 3.788, -11.312], [-0.579, 4.975, -11.237], [-4.476, 10.752, -11.145], [-5.164, 8.281, -10.668], [-2.006, 10.066, -10.317], [-1.658, 2.01, -10.181], [-6.057, 6.018, -10.098], [-2.38, 5.989, -9.799], [1.535, 5.95, -9.703], [0.179, 9.084, -9.59], [-2.002, 8.265, -8.737], [-6.005, 3.806, -8.728], [-2.006, 3.886, -8.518], [1.99, 8.038, -8.474], [-5.968, 7.882, -8.392], [-7.964, 4.008, -7.159], [-4.061, 3.97, -7.146], [-0.07, 8.111, -7.12], [-3.902, 8.057, -7.097], [-0.014, 3.99, -7.078], [-0.011, 10.058, -5.656], [-3.991, 6.004, -5.712], [-4.01, 10.058, -5.681], [0.002, 1.98, -5.68], [-0.008, 6.045, -5.708], [2.007, 6.02, -4.257], [-2.007, 2.007, -4.257], [-2.007, 6.02, -4.257], [-2.007, 10.033, -4.257], [-6.02, 6.02, -4.257], [2.007, 8.027, -2.838], [-2.007, 4.013, -2.838], [-2.007, 8.027, -2.838], [-6.02, 4.013, -2.838], [-6.02, 8.027, -2.838], [-4.013, 8.027, -1.419], [0.0, 0.0, -1.419], [0.0, 4.013, -1.419], [0.0, 8.027, -1.419], [-4.013, 4.013, -1.419], [-4.013, 10.033, 0.0], [0.0, 2.007, 0.0], [0.0, 6.02, 0.0], [0.0, 10.033, 0.0], [-4.013, 6.02, 0.0], [-2.007, 6.02, 1.419], [-2.007, 10.033, 1.419], [-6.02, 6.02, 1.419], [2.007, 6.02, 1.419], [-2.007, 2.007, 1.419], [-2.007, 8.027, 2.838], [-6.02, 4.013, 2.838], [-6.02, 8.027, 2.838], [2.007, 8.027, 2.838], [-2.007, 4.013, 2.838], [0.0, 4.013, 4.257], [0.0, 8.027, 4.257], [-4.013, 4.013, 4.257], [-4.013, 8.027, 4.257], [0.0, 0.0, 4.257], [-0.102, 6.016, 5.702], [0.083, 10.009, 5.624], [-4.077, 6.043, 5.696], [-3.978, 10.041, 5.667], [0.007, 2.01, 5.765], [1.98, 6.013, 6.997], [-1.89, 10.046, 7.021], [-2.033, 2.04, 7.186], [-2.146, 5.939, 7.205], [-6.018, 6.013, 7.277], [2.003, 7.961, 8.484], [-5.224, 3.873, 8.513], [-2.105, 8.087, 8.512], [1.898, 4.14, 8.58], [-2.592, 3.942, 8.73], [-7.446, 4.867, 9.704], [-4.003, 9.333, 9.689], [-0.068, 7.612, 9.908], [-0.013, 5.004, 10.104], [3.023, 7.342, 10.496], [-5.627, 2.742, 10.842], [-1.751, 3.627, 10.901], [-5.781, 8.583, 10.917], [-2.264, 1.163, 11.526], [-2.406, 7.792, 11.563], [-6.442, 6.411, 11.594], [0.949, 6.586, 11.796], [-3.174, 5.245, 11.834], [-7.164, 4.08, 11.938], [-3.78, 9.687, 12.06], [-3.773, 2.926, 12.246], [0.214, 4.276, 12.329], [-0.396, 8.557, 12.42], [-4.44, 7.239, 12.594], [-0.455, 1.951, 12.739], [-1.18, 6.195, 13.011], [-5.173, 4.872, 13.043], [2.837, 7.554, 13.059], [2.19, 5.169, 13.482], [-1.845, 10.523, 13.533], [-1.826, 3.799, 13.608], [-2.551, 8.164, 13.91], [-2.59, 1.43, 13.938], [-6.55, 6.799, 13.981], [0.734, 7.083, 14.271], [-3.273, 5.775, 14.325], [-7.282, 4.432, 14.352], [-3.948, 10.083, 14.722], [-3.955, 3.392, 14.768], [0.086, 4.734, 14.781], [-0.629, 9.029, 15.119], [-0.63, 2.346, 15.196], [-4.631, 7.71, 15.147], [-5.346, 5.331, 15.603], [-1.338, 6.665, 15.563], [2.664, 7.992, 15.577], [-6.056, 2.939, 15.996], [-2.038, 4.29, 16.041], [1.98, 5.622, 15.997], [-2.74, 8.603, 16.392], [-2.746, 1.914, 16.4], [1.275, 3.259, 16.418], [-3.417, 6.221, 16.847], [0.59, 7.548, 16.825], [-7.445, 4.876, 16.856], [-4.121, 3.852, 17.248], [-0.109, 5.192, 17.261], [-4.126, 10.537, 17.23], [-4.829, 8.162, 17.657], [-0.814, 9.487, 17.633], [-0.812, 2.802, 17.684], [-5.541, 5.778, 18.083], [-1.511, 7.106, 18.084], [2.49, 8.445, 18.092], [-6.237, 3.411, 18.472], [-2.211, 4.748, 18.516], [1.791, 6.086, 18.488], [-2.904, 9.04, 18.913], [-2.894, 2.351, 18.912], [1.12, 3.699, 18.928], [-3.605, 6.682, 19.309], [0.407, 8.013, 19.322], [0.397, 1.332, 19.353], [-4.306, 10.974, 19.732], [-4.31, 4.31, 19.73], [-0.279, 5.621, 19.782], [-5.016, 8.616, 20.182], [-1.019, 9.956, 20.115], [-0.978, 3.247, 20.178]]}, "structure_relaxed_in_r2scan": {"lattice_angstrom": [[4.013, 8.027, 0.0], [-8.027, 4.013, 0.0], [1.381, -0.686, 35.004]], "species": ["Ni", "Ni", "Ni", "Ni", "Ni", "Ni", "Ni", "Ni", "Ni", "Mo", "Mo", "Mo", "Ni", "Ni", "Ni", "Ni", "Ni", "Ni", "Ni", "Ni", "Ge", "Ge", "Ni", "Ni", "Ge", "Ge", "Ge", "Ni", "Ni", "Ge", "Ge", "Ge", "Ge", "Ni", "Ge", "Ge", "Ge", "Ge", "Ge", "Ge", "Ge", "Ge", "Ge", "Ge", "Ge", "Ge", "Ge", "Ge", "Ge", "Ge", "Ge", "Ge", "Ge", "Ge", "Ge", "Ge", "Ge", "Ge", "Ge", "Ge", "Ge", "Ge", "Ge", "Ge", "Ge", "Ge", "Ge", "Ge", "Ge", "Ge", "Ge", "Ge", "Ge", "Ge", "Ge", "Ge", "Ge", "Ge", "Ge", "Ge", "Ge", "Ge", "Ge", "Ge", "Ge", "Ge", "Ge", "Ge", "Ge", "Ge", "Ge", "Ge", "Ge", "Ge", "Ge", "Ge", "Ge", "Ge", "Ge", "Ge", "Ge", "Ge", "Ge", "Ni", "Ge", "Ni", "Ni", "Ge", "Ge", "Ge", "Ni", "Ge", "Ni", "Ni", "Ni", "Ni", "Ni", "Ni", "Ni", "Ni", "Ni", "Ni", "Mo", "Mo", "Mo", "Ni", "Ni", "Ni", "Ni", "Ni", "Ni", "Ni", "Ni", "Ni", "Ni", "Ni", "Ni", "Mo", "Mo", "Mo", "Ni", "Ni", "Ni", "Ni", "Ni", "Ni", "Ni", "Ni", "Ni", "Ni", "Ni", "Ni", "Mo", "Mo", "Mo", "Ni", "Ni", "Ni", "Ni", "Ni", "Ni", "Ni", "Ni", "Ni", "Ni", "Ni", "Ni", "Mo", "Mo", "Mo", "Ni", "Ni", "Ni"], "cartesian_positions_angstrom": [[0.947, 2.89, -14.431], [0.946, 9.574, -14.376], [-3.076, 8.214, -14.404], [0.246, 0.525, -14.019], [0.259, 7.214, -13.968], [-3.758, 5.875, -13.973], [-4.479, 3.487, -13.673], [-0.4, 4.818, -13.62], [-4.473, 10.148, -13.578], [-1.237, 9.208, -13.228], [-5.183, 7.783, -13.227], [-1.138, 2.462, -13.128], [-5.888, 5.432, -12.764], [2.234, 8.11, -12.734], [-1.79, 6.699, -12.581], [-2.613, 11.153, -12.435], [-2.598, 4.332, -12.4], [1.477, 5.774, -12.145], [-3.25, 1.95, -11.885], [0.835, 3.288, -11.881], [-3.115, 8.447, -11.638], [0.18, 7.708, -11.548], [-4.038, 6.112, -11.37], [0.072, 1.069, -11.392], [-4.647, 3.767, -11.316], [-0.619, 4.96, -11.271], [-4.48, 10.794, -11.145], [-5.219, 8.239, -10.688], [-1.999, 10.076, -10.279], [-1.678, 1.999, -10.135], [-6.095, 5.984, -10.114], [-2.355, 5.975, -9.789], [1.624, 6.012, -9.684], [0.143, 9.049, -9.602], [-2.008, 8.25, -8.727], [-6.021, 3.821, -8.698], [-2.004, 3.892, -8.502], [2.013, 8.083, -8.432], [-5.988, 7.889, -8.411], [-7.952, 4.002, -7.116], [-4.066, 3.966, -7.138], [-0.071, 8.088, -7.1], [-3.911, 8.046, -7.1], [-0.022, 3.996, -7.071], [-0.015, 10.05, -5.651], [-3.993, 5.999, -5.711], [-4.012, 10.039, -5.672], [0.007, 1.988, -5.67], [-0.006, 6.031, -5.693], [2.007, 6.02, -4.257], [-2.007, 2.007, -4.257], [-2.007, 6.02, -4.257], [-2.007, 10.033, -4.257], [-6.02, 6.02, -4.257], [2.007, 8.027, -2.838], [-2.007, 4.013, -2.838], [-2.007, 8.027, -2.838], [-6.02, 4.013, -2.838], [-6.02, 8.027, -2.838], [-4.013, 8.027, -1.419], [0.0, 0.0, -1.419], [0.0, 4.013, -1.419], [0.0, 8.027, -1.419], [-4.013, 4.013, -1.419], [-4.013, 10.033, 0.0], [0.0, 2.007, 0.0], [0.0, 6.02, 0.0], [0.0, 10.033, 0.0], [-4.013, 6.02, 0.0], [-2.007, 6.02, 1.419], [-2.007, 10.033, 1.419], [-6.02, 6.02, 1.419], [2.007, 6.02, 1.419], [-2.007, 2.007, 1.419], [-2.007, 8.027, 2.838], [-6.02, 4.013, 2.838], [-6.02, 8.027, 2.838], [2.007, 8.027, 2.838], [-2.007, 4.013, 2.838], [0.0, 4.013, 4.257], [0.0, 8.027, 4.257], [-4.013, 4.013, 4.257], [-4.013, 8.027, 4.257], [0.0, 0.0, 4.257], [-0.088, 6.015, 5.7], [0.083, 10.009, 5.618], [-4.044, 6.033, 5.671], [-3.991, 10.05, 5.668], [0.001, 2.004, 5.755], [1.976, 6.023, 7.016], [-1.9, 10.069, 7.001], [-2.033, 2.032, 7.183], [-2.127, 5.928, 7.186], [-5.99, 6.03, 7.219], [1.946, 7.972, 8.515], [-5.216, 3.905, 8.471], [-2.115, 8.092, 8.447], [1.914, 4.126, 8.573], [-2.589, 3.954, 8.699], [-7.509, 4.941, 9.699], [-3.966, 9.271, 9.706], [-0.137, 7.603, 9.905], [-0.016, 4.984, 10.087], [3.055, 7.331, 10.471], [-5.653, 2.842, 10.795], [-1.764, 3.623, 10.893], [-5.789, 8.583, 10.921], [-2.246, 1.167, 11.523], [-2.409, 7.787, 11.586], [-6.448, 6.419, 11.601], [0.973, 6.574, 11.776], [-3.173, 5.258, 11.821], [-7.168, 4.106, 11.95], [-3.787, 9.706, 12.055], [-3.793, 2.935, 12.228], [0.208, 4.274, 12.313], [-0.369, 8.534, 12.382], [-4.446, 7.234, 12.593], [-0.451, 1.949, 12.753], [-1.15, 6.188, 13.026], [-5.172, 4.869, 13.045], [2.834, 7.555, 13.065], [2.175, 5.176, 13.48], [-1.849, 10.511, 13.516], [-1.835, 3.79, 13.584], [-2.548, 8.167, 13.905], [-2.587, 1.433, 13.927], [-6.541, 6.808, 13.98], [0.744, 7.089, 14.293], [-3.255, 5.771, 14.304], [-7.269, 4.43, 14.35], [-3.956, 10.076, 14.712], [-3.962, 3.391, 14.753], [0.075, 4.736, 14.761], [-0.625, 9.032, 15.118], [-0.629, 2.342, 15.188], [-4.617, 7.704, 15.153], [-5.338, 5.324, 15.601], [-1.333, 6.664, 15.571], [2.67, 7.989, 15.583], [-6.056, 2.938, 15.977], [-2.038, 4.291, 16.023], [1.98, 5.62, 15.996], [-2.726, 8.602, 16.396], [-2.738, 1.908, 16.403], [1.287, 3.253, 16.41], [-3.42, 6.214, 16.84], [0.588, 7.552, 16.829], [-7.444, 4.879, 16.849], [-4.122, 3.835, 17.245], [-0.106, 5.183, 17.264], [-4.121, 10.525, 17.236], [-4.826, 8.154, 17.657], [-0.81, 9.477, 17.644], [-0.809, 2.799, 17.678], [-5.538, 5.77, 18.082], [-1.506, 7.105, 18.084], [2.496, 8.448, 18.095], [-6.232, 3.396, 18.473], [-2.206, 4.737, 18.513], [1.801, 6.081, 18.496], [-2.912, 9.03, 18.913], [-2.904, 2.344, 18.912], [1.118, 3.685, 18.921], [-3.603, 6.669, 19.314], [0.417, 8.001, 19.345], [0.404, 1.319, 19.368], [-4.3, 10.971, 19.74], [-4.306, 4.295, 19.728], [-0.278, 5.613, 19.768], [-5.009, 8.608, 20.188], [-1.022, 9.933, 20.129], [-0.982, 3.241, 20.164]]}}], "notes_on_the_results": {"notes": ["at hole barriers under 0.02 eV the Fermi level is inside r²SCAN's own valence band, whose holes may hold the barrier up", "in all of its cells the two crystals have mixed, so the interface isn't abrupt: the barrier there is that of the mixed layer found, and not of the contact's own crystal and face, and the interface energy includes the heat of that reaction, as far as this thin cell and short search let it go", "the search could add or remove atoms at the chemical potentials given, as if from a reservoir, and the interface energy includes what that gained; had the two crystals been their only source, with pure elements left over, the same cells would give 0.55 J/m², or less if those elements reacted in turn"]}, "run_times": ["structure search with the learned potential PET-MAD, 8 runs (138 to 233 atoms): 688 to 1,398 s each on 16 vCPUs (AMD EPYC, Intel Xeon).", "r²SCAN relaxation in our DFT code (233 atoms): 293 s on 60 vCPUs (AMD EPYC).", "r²SCAN single point in our DFT code (233 atoms): 994 s on 60 vCPUs (AMD EPYC).", "r²SCAN relaxation in our DFT code, 3 runs (138 to 187 atoms): 188 to 402 s each on 16 vCPUs (AMD EPYC).", "r²SCAN single point in our DFT code (138 atoms): 1,000 s on 16 vCPUs (Intel Xeon).", "r²SCAN single point in our DFT code, 2 runs (173 to 187 atoms): 278 to 404 s each on 60 vCPUs (AMD EPYC)."]}